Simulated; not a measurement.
{"material": "amorphous SiO₂/largely crystalline HfO₂ with an oxide layer of 75% Ga and 25% La", "family": "dipole layers between amorphous silica and largely crystalline hafnia", "design": {"dopant": "Ga", "codopant": "La", "share": 25}, "added_cations_1e14_per_cm2": {"Ga": 5.44, "La": 1.81}, "method": "Learned potentials made this structure. NEP89 quenched the two films, and PET-MAD relaxed them, and then, with every mass set to 25 u, melted the middle of the stack at 5000 K, held it at 3200 K for 4.5 ps, cooled it to 1400 K in 9 ps and then to 100 K, and relaxed it. r²SCAN at 500 eV (PAW, Γ point, dipole correction) then relaxed it for up to 12 steps, towards 0.12 eV/Å. Atoms tagged 0 stayed where the potentials put them, and those tagged 2 moved as one body. The undoped stacks' and crystalline oxides' values were calculated beforehand in the DFT code, with the same PAW files. A threshold shift is the vacuum step of a blank, which is the same stack with a layer of HfO₂, less this stack's.", "check_against_measurements": "This method missed its check: for six elements, differences between mean shifts were 0.32 V off, where 0.25 was allowed and predicting no change gives 0.44. That supports a large change's direction, and not its size. The other quantities are unchecked. No measured shift was compared for Ga.", "limits": "There is no silicon channel, gate metal or fixed charge, and the layer was put at the interface by hand. The potentials have no explicit long-range electrostatics. PET-MAD's energies favour large dipoles more than r²SCAN's do, so it probably exaggerates differences between layers. The slab's free faces can set its gap. The melt's height is fixed by an assumed volume for each oxide, which the added thickness mostly repeats.", "note": "This is one small glass. Its step scatters from glass to glass by 0.6 to 1.2 V, depending on the layer, so only the mean of many is a prediction. A state's shares are as the DFT code divides it among the atoms, and another division would give other shares.", "zero_of_the_shifts": "The blank only adds HfO₂ to HfO₂, which should shift nothing, yet its vacuum step lies 0.26 ± 0.05 V from that of the stack with no layer, for an unknown cause. So the zero of these shifts is unsure by about that much, and those from the blank were mostly more negative than the measured ones. This layer's mean shift is negative from the blank and positive from the stack with no layer, so the calculation doesn't show which way it moves a threshold.", "threshold_shift_of_all_cells_V": {"mean": -0.151, "standard_error": 0.07, "cells": 128, "mean_from_the_stack_with_no_layer": 0.114}, "r2SCAN": {"vacuum_step_hafnia_less_silica_eV": -0.851, "slab_gap_eV": 3.922, "highest_filled_state_shares": {"Si": 0.0, "O": 0.95, "Hf": 0.05, "La": 0.0, "Ga": 0.0}, "lowest_empty_state_shares": {"Si": 0.04, "O": 0.54, "Hf": 0.09, "La": 0.14, "Ga": 0.19}, "threshold_shift_V": -0.629, "largest_force_left_eV_per_angstrom": 0.106, "dopants": {"Ga": {"effective_coordination_number": 4.36, "oxygen_bond_angstrom": 1.903, "share_of_its_oxygens_on_Si": 0.32, "share_of_its_oxygens_on_Hf": 0.68}, "La": {"effective_coordination_number": 4.55, "oxygen_bond_angstrom": 2.384, "share_of_its_oxygens_on_Si": 0.67, "share_of_its_oxygens_on_Hf": 0.33}}, "Si_O_Si_bridges": 42, "oxygens_on_one_Si": 12, "O_O_bonds": 0}, "structure_from_the_learned_potentials": {"cell_angstrom": [10.5, 10.5, 29.0], "elements": "Si O Si O O O O O O Si O O Si O O O Si O O O Si O O O Si O O O O O Si O Si Si Si Si Si Si O O O O O Si Si O O O Si O O Si O Si Si O O Si O Si O O O O Si O O O O O Si O O Hf O O O O O O O O Hf Hf O Hf O O Hf O O O O O O O O O Hf Hf Hf Hf Hf Hf Hf O Hf O O O O O Hf Hf Hf Hf O O O Hf O O O Hf O O O Hf O O O O O Hf Hf O O O O Hf O Hf O O O La O O O O O Ga Ga Ga O O O O Ga Ga Ga O O La", "tags": "00101001100001000111111100000101000011100011011011010110011001000110111021122122111211212121211222121211122111121121221122221122221212211212122111111111111111111111", "positions_angstrom": [[4.132, 8.754, 6.052], [2.688, 8.373, 5.351], [8.483, 10.09, 13.014], [7.721, 10.191, 6.414], [8.212, 8.587, 12.514], [3.812, 10.216, 6.66], [1.936, 1.716, 6.171], [4.065, 3.082, 10.328], [3.444, 8.682, 12.777], [5.612, 3.394, 6.764], [0.353, 2.418, 8.261], [10.269, 0.332, 6.767], [8.254, 7.881, 8.588], [9.159, 2.768, 10.466], [8.756, 3.938, 8.023], [3.432, 5.638, 8.471], [9.342, 2.672, 8.854], [0.518, 9.29, 16.527], [0.542, 4.748, 12.233], [6.58, 2.269, 10.706], [3.562, 7.476, 11.731], [5.561, 4.58, 12.918], [4.439, 4.38, 15.224], [1.284, 6.119, 9.847], [0.407, 1.832, 6.722], [3.043, 1.366, 8.44], [9.001, 9.326, 8.571], [4.945, 4.82, 6.341], [0.233, 7.231, 5.672], [2.297, 6.513, 12.191], [9.237, 6.753, 6.11], [3.28, 7.826, 10.162], [8.638, 3.799, 6.396], [2.546, 6.866, 9.096], [3.883, 5.871, 6.916], [1.753, 7.31, 6.198], [0.921, 6.054, 11.404], [5.604, 3.695, 14.254], [1.593, 2.194, 10.72], [9.83, 2.774, 5.895], [2.514, 5.866, 6.02], [5.71, 3.415, 8.368], [8.288, 2.585, 12.908], [10.434, 9.02, 15.058], [7.04, 8.724, 6.194], [7.342, 0.158, 13.956], [9.895, 10.121, 13.934], [8.46, 1.379, 8.376], [5.617, 3.394, 9.963], [8.598, 0.47, 11.607], [4.424, 7.41, 6.94], [8.537, 7.294, 11.632], [5.634, 8.903, 5.39], [6.105, 5.632, 11.862], [8.007, 2.015, 11.44], [9.16, 6.843, 7.733], [8.917, 5.226, 5.683], [2.994, 1.809, 10.055], [8.06, 7.429, 10.097], [3.354, 1.25, 6.872], [6.888, 8.104, 7.716], [10.148, 7.048, 11.748], [7.098, 3.296, 6.099], [4.581, 2.198, 6.36], [8.854, 0.055, 7.526], [1.288, 8.389, 14.301], [5.121, 2.194, 13.775], [1.863, 7.658, 7.817], [7.623, 6.092, 12.204], [6.087, 4.864, 10.437], [2.969, 8.478, 14.333], [8.114, 7.74, 5.448], [9.167, 1.547, 23.595], [4.84, 10.474, 16.49], [7.924, 5.284, 19.96], [6.358, 1.545, 23.645], [9.168, 5.05, 23.593], [5.05, 6.038, 17.593], [1.428, 3.296, 21.834], [3.924, 8.546, 23.596], [6.22, 8.819, 16.615], [2.681, 5.062, 19.931], [9.956, 3.286, 16.634], [10.462, 10.294, 23.222], [1.115, 2.037, 16.186], [4.173, 3.478, 19.554], [3.918, 1.552, 23.591], [10.478, 8.395, 19.428], [7.796, 1.547, 22.122], [8.17, 3.675, 17.678], [3.959, 6.795, 21.636], [8.205, 10.152, 17.932], [9.174, 8.548, 23.596], [5.675, 0.283, 18.486], [7.781, 6.964, 17.828], [3.915, 5.05, 23.597], [6.357, 5.045, 23.647], [3.953, 3.303, 21.636], [7.364, 1.678, 17.91], [5.212, 6.796, 23.222], [6.747, 4.968, 18.392], [2.547, 5.047, 22.12], [1.508, 8.697, 18.2], [9.198, 6.778, 19.42], [4.001, 6.731, 19.38], [6.678, 3.297, 21.833], [10.465, 6.796, 23.218], [3.601, 1.601, 16.601], [8.821, 1.702, 16.242], [8.114, 1.377, 19.857], [3.126, 10.0, 17.892], [9.204, 3.295, 21.639], [1.893, 1.65, 18.045], [2.801, 3.125, 15.637], [7.795, 5.047, 22.122], [4.19, 10.09, 19.62], [9.207, 10.295, 21.638], [1.109, 5.047, 23.644], [1.597, 4.716, 16.201], [9.354, 10.254, 19.554], [1.108, 1.545, 23.649], [6.364, 8.548, 23.648], [6.682, 10.295, 21.83], [5.208, 3.297, 23.22], [5.871, 3.056, 18.563], [6.97, 3.53, 15.023], [6.683, 6.798, 21.836], [5.215, 10.295, 23.22], [1.432, 10.297, 21.834], [3.958, 10.293, 21.639], [7.996, 8.577, 19.981], [9.208, 6.798, 21.636], [6.462, 6.463, 15.068], [2.551, 8.548, 22.122], [2.544, 1.547, 22.123], [3.196, 1.55, 19.815], [5.277, 5.17, 19.874], [1.434, 6.798, 21.828], [0.589, 3.174, 18.401], [10.458, 3.295, 23.222], [0.68, 0.279, 18.846], [7.8, 8.547, 22.123], [1.115, 8.545, 23.645], [2.788, 8.555, 20.0], [10.011, 4.002, 14.774], [0.294, 2.541, 12.616], [3.347, 7.026, 14.961], [5.29, 8.347, 19.362], [2.462, 2.534, 13.682], [5.04, 6.849, 11.82], [3.027, 3.584, 17.907], [4.807, 6.23, 15.77], [7.529, 7.582, 15.971], [7.559, 1.789, 14.805], [3.634, 9.706, 15.088], [3.676, 0.763, 11.172], [9.296, 7.812, 15.203], [6.301, 1.231, 16.187], [3.792, 1.766, 12.653], [6.862, 8.849, 18.418], [1.584, 4.953, 18.224], [2.441, 6.902, 18.016], [10.436, 5.818, 18.255], [0.602, 5.889, 14.532]]}, "structure_after_r2SCAN": {"cell_angstrom": [10.5, 10.5, 29.0], "elements": "Si O Si O O O O O O Si O O Si O O O Si O O O Si O O O Si O O O O O Si O Si Si Si Si Si Si O O O O O Si Si O O O Si O O Si O Si Si O O Si O Si O O O O Si O O O O O Si O O Hf O O O O O O O O Hf Hf O Hf O O Hf O O O O O O O O O Hf Hf Hf Hf Hf Hf Hf O Hf O O O O O Hf Hf Hf Hf O O O Hf O O O Hf O O O Hf O O O O O Hf Hf O O O O Hf O Hf O O O La O O O O O Ga Ga Ga O O O O Ga Ga Ga O O La", "tags": "00101001100001000111111100000101000011100011011011010110011001000110111021122122111211212121211222121211122111121121221122221122221212211212122111111111111111111111", "positions_angstrom": [[4.132, 8.754, 6.052], [2.688, 8.373, 5.351], [8.411, 10.12, 12.932], [7.721, 10.191, 6.414], [8.181, 8.601, 12.465], [3.812, 10.216, 6.66], [1.936, 1.716, 6.171], [4.022, 3.137, 10.294], [3.435, 8.769, 12.672], [5.612, 3.394, 6.764], [0.353, 2.418, 8.261], [10.269, 0.332, 6.767], [8.254, 7.881, 8.588], [9.141, 2.791, 10.459], [8.756, 3.938, 8.023], [3.432, 5.638, 8.471], [9.342, 2.672, 8.854], [0.507, 9.339, 16.392], [0.581, 4.768, 12.207], [6.542, 2.352, 10.713], [3.582, 7.521, 11.686], [5.547, 4.574, 12.81], [4.399, 4.471, 15.103], [1.279, 6.131, 9.833], [0.407, 1.832, 6.722], [3.043, 1.366, 8.44], [9.001, 9.326, 8.571], [4.945, 4.82, 6.341], [0.233, 7.231, 5.672], [2.315, 6.565, 12.153], [9.237, 6.753, 6.11], [3.309, 7.844, 10.114], [8.638, 3.799, 6.396], [2.546, 6.866, 9.096], [3.883, 5.871, 6.916], [1.753, 7.31, 6.198], [0.936, 6.085, 11.392], [5.577, 3.748, 14.18], [1.58, 2.158, 10.71], [9.83, 2.774, 5.895], [2.514, 5.866, 6.02], [5.71, 3.415, 8.368], [8.281, 2.568, 12.89], [10.405, 9.097, 14.929], [7.04, 8.724, 6.194], [7.27, 0.182, 13.875], [9.839, 10.201, 13.824], [8.46, 1.379, 8.376], [5.575, 3.458, 9.955], [8.495, 0.479, 11.515], [4.424, 7.41, 6.94], [8.534, 7.296, 11.617], [5.634, 8.903, 5.39], [6.103, 5.675, 11.814], [7.97, 2.041, 11.408], [9.16, 6.843, 7.733], [8.917, 5.226, 5.683], [2.994, 1.828, 10.043], [8.057, 7.416, 10.085], [3.354, 1.25, 6.872], [6.888, 8.104, 7.716], [10.146, 7.058, 11.742], [7.098, 3.296, 6.099], [4.581, 2.198, 6.36], [8.854, 0.055, 7.526], [1.254, 8.497, 14.144], [5.094, 2.234, 13.744], [1.863, 7.658, 7.817], [7.632, 6.08, 12.174], [6.047, 4.948, 10.366], [2.927, 8.583, 14.218], [8.114, 7.74, 5.448], [9.16, 1.59, 23.435], [4.817, 10.537, 16.352], [7.899, 5.332, 19.801], [6.351, 1.588, 23.485], [9.161, 5.093, 23.433], [5.036, 6.105, 17.442], [1.421, 3.339, 21.674], [3.916, 8.589, 23.436], [6.172, 8.868, 16.466], [2.667, 5.106, 19.775], [9.938, 3.341, 16.536], [10.455, 10.337, 23.062], [1.09, 2.094, 16.053], [4.152, 3.514, 19.4], [3.911, 1.595, 23.431], [10.455, 8.422, 19.274], [7.788, 1.59, 21.962], [8.156, 3.719, 17.562], [3.952, 6.838, 21.476], [8.19, 10.186, 17.775], [9.166, 8.591, 23.436], [5.666, 0.326, 18.356], [7.766, 7.01, 17.658], [3.908, 5.093, 23.437], [6.35, 5.088, 23.486], [3.946, 3.346, 21.476], [7.343, 1.728, 17.785], [5.205, 6.839, 23.062], [6.721, 5.003, 18.245], [2.539, 5.09, 21.96], [1.497, 8.74, 18.074], [9.166, 6.819, 19.265], [3.99, 6.777, 19.22], [6.671, 3.34, 21.672], [10.458, 6.839, 23.058], [3.59, 1.659, 16.49], [8.816, 1.753, 16.118], [8.111, 1.414, 19.704], [3.117, 10.034, 17.736], [9.197, 3.338, 21.478], [1.865, 1.672, 17.903], [2.796, 3.19, 15.549], [7.788, 5.09, 21.962], [4.167, 10.138, 19.466], [9.2, 10.338, 21.478], [1.101, 5.09, 23.483], [1.565, 4.772, 16.083], [9.337, 10.282, 19.399], [1.1, 1.588, 23.489], [6.357, 8.591, 23.488], [6.674, 10.338, 21.67], [5.2, 3.34, 23.06], [5.841, 3.096, 18.41], [6.937, 3.596, 14.957], [6.676, 6.841, 21.675], [5.208, 10.338, 23.06], [1.424, 10.34, 21.674], [3.95, 10.336, 21.479], [7.973, 8.618, 19.824], [9.2, 6.841, 21.476], [6.419, 6.554, 14.889], [2.543, 8.591, 21.962], [2.537, 1.59, 21.963], [3.173, 1.593, 19.657], [5.252, 5.208, 19.716], [1.427, 6.841, 21.668], [0.574, 3.193, 18.294], [10.451, 3.338, 23.062], [0.67, 0.292, 18.709], [7.792, 8.59, 21.963], [1.107, 8.588, 23.485], [2.773, 8.602, 19.845], [9.968, 4.075, 14.682], [0.288, 2.557, 12.604], [3.31, 7.151, 14.88], [5.27, 8.393, 19.205], [2.449, 2.559, 13.606], [5.064, 6.916, 11.816], [3.0, 3.635, 17.755], [4.779, 6.322, 15.63], [7.488, 7.651, 15.813], [7.529, 1.842, 14.698], [3.572, 9.847, 14.933], [3.72, 0.791, 11.131], [9.271, 7.886, 15.074], [6.283, 1.286, 16.072], [3.78, 1.754, 12.633], [6.839, 8.896, 18.263], [1.571, 4.998, 18.09], [2.414, 6.946, 17.87], [10.407, 5.83, 18.123], [0.535, 5.972, 14.468]]}, "run_times": ["melt and quench of 2 cells with the learned potential PET-MAD, 64 runs (164 atoms): 2,254 to 5,695 s each on 4 vCPUs (AMD EPYC, Intel Xeon).", "r²SCAN relaxation, 128 runs (164 atoms): 129 to 1,368 s each on 16 vCPUs (AMD EPYC, Intel Xeon).", "HSE06 single point, 4 runs (164 atoms): 398 to 776 s each on 16 vCPUs (AMD EPYC)."]}